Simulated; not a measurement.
{"what": "The least recoil energy that knocks H off a surface, as in sputtering and in the ion step of plasma atomic layer etching", "surface": "Si(111), with one H on each top Si atom, then modified (added HF: 2 in the cell, or 1.7 per nm²)", "kick": "It's given to the H atom, along the outward normal.", "series": "Other records change the material, its ending, the modifier, its coverage, the kicked atoms or the angle.", "method": "Born–Oppenheimer molecular dynamics in plane-wave PAW DFT, with r²SCAN in VASP, a cutoff of 400 eV and no dipole correction. It has a shifted 2×2 mesh, Gaussian smearing of 0.08 eV, whose free energy it follows, and the PAW files F, H and Si.", "search": "The kicked atoms are given one common velocity, and the rest start still, at 0 K. Velocity Verlet moves them on VASP's forces, with no thermostat and a time step that keeps each move under about 0.1 Å. As bonds stretch, the electrons are solved again from spin-polarised starts, and a lower state is taken. A trial near the threshold then goes back to about where that state became the lower. The energy that it still gains is added to the outward motion of the kicked atoms and their ligands. A trial ends once the leading atom has turned back, or has come clear, with whatever it carries, by 2.5 Å more than the covalent radii's sum and at least 4 Å, or by 0.8 Å less once it's over the whole slab and pulled by under 0.2 eV/Å. One that does neither in 1.6 ps or 700 steps, or that nears the slab's next image, counts as not leaving. One that is clear counts as leaving if it has energy to spare. That is its kinetic energy along the normal, less the binding that remains and the numerical drift of the total energy, of which a hot molecule, or one with atoms that weren't kicked, is charged only its rise's share. The binding comes from the slab and the fragment calculated apart, each neutral and as it stands. Kicks are tried until one that takes it off and one that doesn't lie within 6%. That assumes that a stronger kick never does less, which can fail where the atom runs into others or can take them with it. Where that seemed likely, a weaker kick was tried too.", "limits": "This is one site and one direction, and counts only the first flight. What leaves is taken to be neutral, and the electrons stay in their lowest state that was found. Their total spin is free to change, which a real flight may be too quick for, and would then cost more. There are no vibrations, which would spread the threshold, and no spin–orbit coupling, which would lower it for a heavy open-shell atom. It isn't the ion energy at which sputtering begins, since an ion passes on only part of its energy, and that has to be turned outwards.", "check_against_measurements": "Three thresholds in r²SCAN were checked against electron-beam damage. A threshold's largest part is the energy to free an atom, which was checked by 24 elements' cohesive energies, without zero-point or spin–orbit terms. In r²SCAN those are a mean of 0.36 eV (6%) off, and the differences between elements 0.51 eV (25%), of which 94% have the right sign. The three thresholds meet the marks that were set beforehand, but those differences miss theirs, of 20%, so a comparison between elemental solids is rough. Its bonds to other elements weren't checked.", "slab": "F₂H₂₀Si₅₄, over 115 Å². The slab was cut from the bulk crystal, with 3 bilayers and an H-capped back. The lowest bilayer and its H are held. The modified layer is the lowest, in r²SCAN+rVV10 in our DFT code, of those that learned potentials proposed after 3,747 trial structures. A plasma leaves a layer that is less ordered, and often thicker. Its lattice is r²SCAN+rVV10's, from our DFT code. Its free atoms were relaxed in r²SCAN in VASP, to a largest force of 0.02 eV/Å.", "threshold_in_r²SCAN": {"eV": 4.36, "between_eV": [4.241, 4.474], "found": "as the middle of those two kicks, to within 2.7%", "the_H_leaves_just_above_it_as": "H", "ratio_to_the_frozen_removal_energy": 1.12}, "the_kicked_atoms": {"about": "In r²SCAN, before the kick. Bonds are judged by distance, up to 1.25 times the covalent radii's sum, but none is counted between a compound's cations, and only one for an H on a non-metal. Bader's charges scatter by about 0.1 e between like atoms, and divide a bond between the host's own atoms unreliably.", "kicked_mass_Da": 1.0, "depth_of_the_H_under_the_highest_atom_Å": 0.0, "bonds_to_the_rest_Å": {"H–Si": [1.48]}, "Bader_charges_e": {"the_kicked_H": -0.62, "mean_of_the_atoms_that_hold_it": {"Si": 2.07}}, "the_slab's_gap_on_these_k_points_eV": 1.53}, "frozen_removal_energy": {"about": "The energy to take the kicked atoms far away with every atom frozen, theirs and the slab's, as single points on the r²SCAN structure. The slab and the free atoms are each neutral, and each the lowest that a few starting spins led to. The other methods start from r²SCAN's electronic states, and only rVV10 has long-range dispersion. Nothing relaxes, so it's more than a desorption energy.", "eV": {"r²SCAN": 3.9, "r²SCAN+rVV10": 3.91, "PBEsol": 3.86, "RPBE": 3.71, "HSE06": 3.87}, "the_methods": "agree that it costs energy", "spread_eV": 0.19, "spread_%_of_r²SCAN's": 5.0, "moments_in_r²SCAN_μB": {"free H": 1, "the slab that is left": 1.0}}, "trials_in_r²SCAN": [{"kick_eV": 4.241, "outcome": "the H turned back", "after_fs": 68, "steps_calculated": 67, "highest_rise_Å": 2.78, "gained_by_changes_of_spin_state_eV": 0.01, "drift_of_the_total_energy_%_of_the_kick": 0.1}, {"kick_eV": 4.474, "outcome": "H leaves", "after_fs": 20, "steps_calculated": 37, "highest_rise_Å": 2.78, "kinetic_energy_along_the_normal_eV": 0.26, "binding_that_remains_eV": 0.09, "spare_eV": 0.16, "gained_by_changes_of_spin_state_eV": 0.01, "drift_of_the_total_energy_%_of_the_kick": 0.1}, {"kick_eV": 5.756, "outcome": "H leaves", "after_fs": 12, "steps_calculated": 33, "highest_rise_Å": 2.78, "kinetic_energy_along_the_normal_eV": 1.66, "binding_that_remains_eV": 0.08, "spare_eV": 1.57, "gained_by_changes_of_spin_state_eV": 0.03, "drift_of_the_total_energy_%_of_the_kick": 0.2}], "the_slowest_flight_that_left": {"about": "In r²SCAN, after the kick of 4.474 eV. The rise, the kinetic energy and the pull are along the normal, for the centre of mass of the kicked atoms with any ligands that hung on them, less any that have broken away. Their moment is that within the PAW spheres, which hold only part of it.", "columns": ["fs", "rise_Å", "kinetic_energy_eV", "the_cell's_potential_energy_eV", "pull_back_eV_per_Å", "moment_μB"], "rows": [[1.88, 0.54, 3.8, 0.66, 2.29, 0.0], [4.05, 1.06, 2.4, 1.94, 2.8, 0.0], [6.83, 1.56, 1.15, 3.02, 1.79, 0.22], [10.54, 2.02, 0.59, 3.5, 0.8, 0.32], [16.0, 2.52, 0.32, 3.76, 0.33, 0.36]], "hardest_pull_eV_per_Å": 2.81, "at_a_rise_of_Å": 0.98, "as_H_comes_clear": {"angle_from_the_normal_deg": 43, "kinetic_energy_of_its_sideways_motion_eV": 0.22, "kinetic_energy_of_the_slab_eV": 0.14, "largest_move_of_an_atom_of_the_slab_Å": 0.14}}, "least_energy_of_a_particle_that_could_give_the_kick": {"about": "By the kinematics of one elastic head-on collision, from the r²SCAN threshold. They hold only for one direct hit from behind the atom, as by an electron that has crossed a thin foil, and aren't thresholds for a plasma's ions.", "an_ion_eV": {"He": 6.78, "Ne": 24.0, "Ar": 45.4, "Kr": 92.8, "Xe": 144.0}, "an_electron_keV": 2.0}, "tests_of_the_method": {"The frozen removal energy in r²SCAN on a Γ-centred 3×3 mesh": {"eV": 3.9, "difference_eV": 0.0, "difference_%": 0.0}}, "structure": {"about": "In Å, with atoms counted from 0.", "cell": [[11.531, 0.0, 0.0], [-5.766, 9.986, 0.0], [0.0, 0.0, 25.5]], "symbols": ["Si", "Si", "Si", "Si", "Si", "Si", "Si", "Si", "Si", "Si", "Si", "Si", "Si", "Si", "Si", "Si", "Si", "Si", "H", "H", "H", "H", "H", "H", "H", "H", "H", "Si", "Si", "Si", "Si", "Si", "Si", "Si", "Si", "Si", "Si", "Si", "Si", "Si", "Si", "Si", "Si", "Si", "Si", "Si", "Si", "Si", "Si", "Si", "Si", "Si", "Si", "Si", "Si", "Si", "Si", "Si", "Si", "Si", "Si", "Si", "Si", "F", "H", "H", "H", "H", "H", "H", "F", "H", "H", "H", "H", "H"], "positions": [[1.922, 7.767, 3.496], [5.766, 1.11, 3.496], [3.844, 4.438, 3.496], [5.766, 7.767, 3.496], [9.609, 1.11, 3.496], [7.687, 4.438, 3.496], [-1.922, 7.767, 3.496], [1.922, 1.11, 3.496], [0.0, 4.438, 3.496], [0.0, 6.658, 4.28], [3.844, 0.0, 4.28], [1.922, 3.329, 4.28], [3.844, 6.658, 4.28], [7.687, 0.0, 4.28], [5.766, 3.329, 4.28], [-3.844, 6.658, 4.28], [0.0, 0.0, 4.28], [-1.922, 3.329, 4.28], [1.922, 7.767, 2.0], [5.766, 1.11, 2.0], [3.844, 4.438, 2.0], [5.766, 7.767, 2.0], [9.609, 1.11, 2.0], [7.687, 4.438, 2.0], [-1.922, 7.767, 2.0], [1.922, 1.11, 2.0], [0.0, 4.438, 2.0], [3.845, 6.658, 6.625], [7.687, 0.001, 6.625], [5.766, 3.329, 6.633], [-3.844, 6.658, 6.634], [-5.765, 9.986, 6.63], [-1.923, 3.329, 6.633], [-0.002, 6.658, 6.625], [3.843, 0.0, 6.63], [1.922, 3.329, 6.63], [1.922, 5.549, 7.41], [0.001, 8.877, 7.413], [3.845, 2.22, 7.416], [5.765, 5.549, 7.422], [3.843, 8.877, 7.413], [7.688, 2.217, 7.421], [-1.92, 5.549, 7.421], [-3.843, 8.875, 7.421], [-0.001, 2.22, 7.416], [5.654, 5.616, 9.768], [3.843, 8.877, 9.763], [7.687, 2.089, 9.765], [-1.81, 5.615, 9.767], [-3.844, 8.866, 9.774], [-0.01, 2.224, 9.767], [1.922, 5.552, 9.758], [0.0, 8.877, 9.763], [3.852, 2.224, 9.767], [3.806, 4.441, 10.538], [1.922, 7.769, 10.531], [5.749, 1.077, 10.546], [9.626, 1.077, 10.546], [5.744, 7.8, 10.549], [13.451, 1.132, 12.838], [0.039, 4.441, 10.539], [-1.901, 7.8, 10.55], [1.922, 1.112, 10.508], [3.196, 0.334, 13.383], [7.686, 3.432, 10.363], [3.854, 11.061, 12.037], [1.923, 7.766, 12.025], [3.798, 4.446, 12.032], [-2.97, 4.941, 10.368], [5.736, 7.794, 12.041], [12.168, 0.345, 13.382], [6.814, 4.942, 10.369], [5.754, 1.075, 12.037], [1.926, 2.459, 13.487], [-1.892, 7.793, 12.041], [0.046, 4.446, 12.033]], "held_atoms": [0, 1, 2, 3, 4, 5, 6, 7, 8, 9, 10, 11, 12, 13, 14, 15, 16, 17, 18, 19, 20, 21, 22, 23, 24, 25, 26], "kicked_atoms": [73], "direction_of_the_kick": [0, 0, 1], "moves_of_over_0.2_Å_by_the_end_of_the_trial_at_4.474_eV": {"H 73": [0.0, -1.12, 2.78]}}, "run_times": ["r²SCAN relaxation in VASP (76 atoms): 378 s on 32 vCPUs (AMD EPYC).", "single point in VASP (r²SCAN), 6 runs (75 to 76 atoms): 74 to 343 s each on 32 vCPUs (AMD EPYC, Intel Xeon).", "single points of a free atom or molecule in VASP, in several spin states (r²SCAN) (1 atoms): 19 s on 16 vCPUs (Intel Xeon).", "a leg of a r²SCAN trajectory in VASP, 3 runs (76 atoms): 2,513 to 4,326 s each on 32 vCPUs (AMD EPYC).", "single points in VASP (r²SCAN, r²SCAN+rVV10, PBEsol, RPBE), 2 runs (75 to 76 atoms): 147 to 280 s each on 32 vCPUs (Intel Xeon).", "single points of a free atom or molecule in VASP, in several spin states (r²SCAN, r²SCAN+rVV10, PBEsol, RPBE) (1 atoms): 44 s on 16 vCPUs (Intel Xeon).", "r²SCAN single point in VASP, with Bader's charges by critic2 (76 atoms): 100 s on 32 vCPUs (AMD EPYC).", "single points in VASP (r²SCAN, HSE06), 2 runs (75 to 76 atoms): 948 to 2,349 s each on 32 vCPUs (AMD EPYC).", "single points of a free atom or molecule in VASP, in several spin states (r²SCAN, HSE06) (1 atoms): 64 s on 16 vCPUs (AMD EPYC)."]}